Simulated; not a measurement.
{"formula": "Y5Os2O12", "space_group": "C2/m", "property": "refractive index and optical absorption", "method": {"name": "r²SCAN by independent particles, moved to HSE06's gap, without excitons, local fields, phonons or spin–orbit coupling", "program": "dft", "known_error": "We have no test on magnets, and in our tests on 54 other crystals with direct gaps over 1.2 eV, it missed the refractive index measured below the gap by 3% on average."}, "notes": ["Spin–orbit coupling, which is left out, may change the gap and this spectrum.", "The onsets share the error of HSE06's gap. In our one test on a magnet of a 4d or 5d metal HSE06's gap was about 2 eV wider than the measured one, and in 44 magnetic insulators of 3d metals it missed by 0.7 eV on average.", "The remaining notes are on the crystal's structure and ground state.", "The magnetic orders were compared without spin–orbit coupling, which is strong on Os, and can change which is lowest.", "r²SCAN can choose the wrong magnetic order, or give one to a crystal that really has none."], "caution": "Some of these results are doubtful; see the notes after them.", "structure": {"cell": {"a": 12.459, "b": 5.627, "c": 7.448, "beta": 107.7}, "sites": [["Y", "2a", 0, 0, 0], ["Y", "4i", 0.302, 0, 0.1415], ["Y", "4i", 0.3118, 0, 0.6711], ["Os", "4h", 0, 0.2201, 0.5], ["O", "4i", 0.0008, 0, 0.2962], ["O", "4i", 0.4988, 0, 0.3257], ["O", "8j", 0.1533, 0.2517, 0.0734], ["O", "8j", 0.165, 0.2504, 0.5844]], "relaxed_in": "r²SCAN", "starting_structure": "a calculated one from the Open Quantum Materials Database"}, "values": {"refractive_index_at_long_wavelengths": 2.29, "electronic_permittivity": 5.26, "refractive_index_at_589_nm": 1.53, "refractive_index_at_589_nm_by_polarisation": {"along b": 0.45, "at 4° from c": 1.95, "nearly perpendicular to the bc plane": 2.21}, "birefringence_at_long_wavelengths": 0.479, "birefringence_at_589_nm": 1.757, "abbe_number": null, "onset_of_direct_absorption_at_1_per_μm_eV": 1.81, "onset_above_band_gap_eV": 0.39, "onset_of_direct_absorption_at_10_per_μm_eV": 1.89, "direct_absorption_at_589_nm_per_μm": 21, "efficiency_of_an_ideal_solar_cell_0.5_μm_thick_by_direct_absorption_percent": 19.8}, "ground_state": {"method": "r²SCAN", "program": "dft", "energy_above_hull_meV_per_atom": 7, "magnetic_order": "antiferromagnetic"}, "notes_on_the_results": {"notes": ["Every transition is moved up by 0.86 eV, which makes the least direct gap 1.42 eV, as in HSE06. That is also its band gap.", "The transition across r²SCAN's least direct gap is forbidden or nearly so: its Kane energy 2|p|²/m is under 0.01 eV. No transition at that point up to 3.0 eV higher has a mean Kane energy of 1 eV.", "Direct absorption that is under 1 per μm, but can still matter in a thick piece, begins at the least direct gap of 1.42 eV.", "Some polarisation reaches 1 per μm at 1.43 eV, and at 1.96 eV all of them do, a spread of 0.53 eV. The first polarisation lies at 38° from a and the last nearly perpendicular to the ab plane, 71° apart. In between, the strongest absorption falls back to 0.01 per μm, at 1.74 eV.", "Up to 8 eV, the mean ε₂, smoothed by 0.1 eV, has peaks of 5.0 at 2.0 eV, 0.72 at 2.4 eV, 3.5 at 4.1 eV and 4.2 at 4.8 eV.", "Light of 589 nm lies above the direct gap, so the index there is the real part of a complex one, which we haven't tested and which can change fast with the wavelength. The mean index doesn't rise from 656 nm to 486, where it is 3.33 and 1.98, so it has no Abbe number.", "The mean indices, the absorption, its onsets and the efficiency are from n and k averaged over the three principal polarisations, whose permittivities are the eigenvalues of the complex tensor. The electronic permittivity is the mean of those eigenvalues in the static limit, and so needn't be the mean index squared. At 589 nm the three polarisations have indices of 0.45, 1.95 and 2.19, and coefficients 4πk/λ of 57, 7.0 and 0.78 per μm. The onsets that are given for single polarisations are for linear ones, which needn't be these. Where the polarisations differ much, a real film or powder can be far from their mean, depending on its grains' size and orientation. For the first polarisation, ε₁ is negative, and a flat face would reflect 80% of the light, so the coefficient says how fast light dies away inside the crystal, and not how much of a beam is absorbed. Strong transitions at lower photon energies push at least one polarisation's ε₁ near or below zero there. Local fields and those transitions' lifetimes would move and weaken that resonance, so the values at this wavelength are only rough.", "Sunlight (AM1.5G) offers 32.2 mA/cm² above the band gap of 1.42 eV, of which a film 500 nm thick on a mirror, with no reflection at its front, absorbs 19.4. With only the radiative loss of a perfect absorber with that gap, a film's efficiency would be 19.8%. That is as uncertain as the absorption near the edge.", "At photon energies where a polarisation has a negative ε₁ and an ε₂ under 0.05, it reflects light and hardly absorbs it, so its k counts as zero in the absorption, the onsets and the efficiency.", "The shift exceeds the gap that it corrects, so the strength of the absorption near the edge is uncertain. Where that absorption is strong, the index is uncertain too, even at long wavelengths. In a magnet one shift for all transitions is crude, and those within an ion's own shell, which colour many such crystals, are missing. If p, d or f levels of Os form a band edge, spin–orbit coupling mixes them, which can brighten a weak or forbidden transition, though not one that parity forbids, and can shrink the spread between polarisations.", "HSE06 can hold up moments and open a false gap in a compound of a 4d or 5d metal that is really a metal, as many ruthenates and molybdates are.", "The remaining notes are on the crystal's structure and ground state.", "Without a U, the gap in r²SCAN of a compound with moments on an open d shell can be several times too narrow."]}, "run_times": {"this_property": ["HSE06 single point with band energies (38 atoms, 18 k-points, bands at 8 k-points, spin-polarised): 55 s on 32 vCPUs (AMD EPYC).", "r²SCAN single point with independent-particle optics (38 atoms, 90 k-points, 338 bands, k·p interpolation between the k-points, spin-polarised): 3.3 min on 16 vCPUs (AMD EPYC).", "r²SCAN single point with independent-particle optics (38 atoms, 90 k-points, 1 k-point for the optics, 118 empty bands, spin-polarised): 68 s on 16 vCPUs (AMD EPYC).", "Together these used 1.7 vCPU-hours."]}}